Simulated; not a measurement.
{"formula": "CdZnSi2As4", "space_group": "I-4", "property": "surface energy and band edges", "of": {"face": "(1 0 1)", "terminations": ["As, with Zn at 0.61 Å beneath it as cut", "Cd, with As at 0.75 Å beneath it as cut"]}, "method": {"name": "r²SCAN on a slab", "program": "dft"}, "notes": ["The cut breaks 5.6 Cd–As (2.61 Å), 2.8 Si–As (2.37 Å) and 2.8 Zn–As (2.48 Å) bonds per nm², for the two new faces together.", "The slab's two sides differ, so its energy and stress are their means, and any pair of numbers is in the order of the terminations.", "The slab is bare and stoichiometric. A learned potential (PET-OMat) chose its cut.", "The remaining notes are on the crystal's structure and ground state.", "The gap in r²SCAN is typically 20 to 30% too narrow, by our tests."], "caution": "Some of these results are doubtful; see the notes after them.", "structure": {"cell": {"a": 5.754, "c": 10.965}, "sites": [["Cd", "2a", 0, 0, 0], ["Zn", "2c", 0, 0.5, 0.25], ["Si", "2b", 0, 0, 0.5], ["Si", "2d", 0, 0.5, 0.75], ["As", "8g", 0.2232, 0.2391, 0.63]], "relaxed_in": "r²SCAN", "starting_structure": "a calculated one from the Open Quantum Materials Database", "slab": {"atoms": 32, "thickness_A": 20.4, "surface_cell": {"a": 5.75, "b": 6.83, "gamma": 114.9}}}, "values": {"mean_surface_energy_J_per_m2": null, "ionisation_energy_eV": null, "electron_affinity_eV": null}, "ground_state": {"method": "r²SCAN", "program": "dft", "energy_above_hull_meV_per_atom": 12, "magnetic_order": "none"}, "notes_on_the_results": {"notes": ["As cut, the slab has an electric field inside, from a polar cut or from charge that passes between its sides, and it wasn't relaxed. Another termination of this face needn't have one. Such a field tilts a slab's levels, and makes its energy depend on its thickness. So its figures are unreliable, and none is given as a value."], "on_the_method": {"known_error": "None applies, since it gives no value."}}, "run_times": {"this_property": ["The learned potential PET-OMat, first guess at the structure, which DFT may not use (8 atoms): 8 s on 4 vCPUs (Intel Xeon).", "The learned potential PET-OMat, screening and relaxations of candidate slabs, 4 runs (at most 128 atoms): from 57 s (1 face) to 4.9 min (14 faces) on 16 vCPUs (AMD EPYC), summing to 9.0 min.", "r²SCAN single point, 20 runs: from 17 s (16 atoms, 105 k-points) to 2.6 min (64 atoms, 49 k-points, cell with vacuum) on 16 vCPUs (AMD EPYC), summing to 18 min.", "r²SCAN single point, 9 runs: from 10 s (8 atoms, 54 k-points) to 51 s (32 atoms, 8 k-points, cell with vacuum) on 4 vCPUs (AMD EPYC), summing to 3.8 min.", "r²SCAN relaxation in a fixed cell, 8 runs (cell with vacuum): from 23 s (32 atoms, 6 k-points, 5 steps) to 95 s (64 atoms, 8 k-points, 7 steps) on 16 vCPUs (AMD EPYC), summing to 6.8 min.", "r²SCAN single point with band energies, 4 runs (cell with vacuum): from 61 s (40 atoms, 9 k-points, bands at 20 k-points) to 3.1 min (64 atoms, 15 k-points, bands at 22 k-points) on 16 vCPUs (AMD EPYC), summing to 8.3 min.", "r²SCAN single point with band energies, 2 runs (8 atoms, bands at 1 k-point): 8 s (75 k-points) and 8 s (4×4×4 k-mesh) on 4 vCPUs (AMD EPYC).", "HSE06 single point with band energies (8 atoms, 75 k-points, bands at 4 k-points): 33 s on 16 vCPUs (AMD EPYC).", "HSE06 single point, 4 runs (cell with vacuum): from 27 s (24 atoms, 4 k-points) to 3.4 min (48 atoms, 6 k-points) on 16 vCPUs (AMD EPYC), summing to 8.7 min.", "Together these used 14 vCPU-hours.", "These runs were for 7 cuts of its faces together."]}}